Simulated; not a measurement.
{"molecule": "MoO(NMe2)2", "what": "The cross section and rate for the ionisation of bis(dimethylamido)oxomolybdenum by electrons, with its polarisability, in the gas", "formula": "C4H12MoN2O", "ligands": {"NMe2": "dimethylamido"}, "about": "Each species is calculated as one molecule in vacuum, in its lowest form found. Molecules are chosen to fill series, and some have never been made.", "series": ["The ions of Mo(O)X2, in the gas", "The ions of MoOₙ(NMe2)2, in the gas", "The ions of MoO(NMe2)ₙ, in the gas"], "method": {"structure": "The lowest form found of the neutral, a singlet, from starts that the learned potential OrbMol-v2 proposed. It was relaxed in ωB97X-D3(BJ), in PySCF.", "cross_section": "The binary-encounter-Bethe (BEB) model of Kim and Rudd (Phys. Rev. A 50, 3954), a formula with no fitted constant, on the binding and kinetic energies of Hartree–Fock orbitals from PySCF 2.15.1. Those are in def2-TZVP. The level with the largest share (98%) of the orbital that ωB97X-D3(BJ)'s ion lacks is moved to ωB97M-V's vertical ionisation energy, as is any that lies above that, and the others keep Hartree–Fock's energies, which are often too deep. The rates depend strongly on those levels, so they're rougher than the peak. It's the total over all the ions that a collision gives, but leaves out excitation followed by autoionisation. Orbitals of like energies are listed together. Atoms beyond Ne have that basis uncontracted, and SBKJC core potentials, after Huo and Kim (Chem. Phys. Lett. 319, 576). Ionisation from those cores is left out.", "on_G₀W₀'s_levels": "The same sum, on ωB97X-D3(BJ)'s orbitals in that basis, with their binding energies from PySCF's G₀W₀ (density-fitted, by analytic continuation), and with no level moved. Each estimates a band of the photoelectron spectrum, without spin–orbit coupling, though beyond about 20 eV a real band often breaks up into satellites. Levels that DFT puts deeper than 40 eV only keep DFT's energies, and are marked so. A level's make-up is Löwdin's, in the free atoms' orbitals.", "dipole_and_polarisability": "ωB97M-V without its VV10 term, in PySCF, with all electrons in x2c-TZVPPall and diffuse functions. The polarisability is the electronic part alone, from the dipole in small static fields."}, "checks_against_measurements": ["On 1 measured peak cross section of a transition metal's compound, BEB on Hartree–Fock's levels is off by 0.30 Å² (2.0%), but that is too few to judge. BEB on G₀W₀'s levels is off by 9.7%.", "The rates, and the cross sections away from the peak, aren't checked.", "On 23 measured first photoelectron bands of transition metals' compounds (mostly closed shells), G₀W₀ is off by a mean of 0.25 eV (2.6%) and at most 0.7 eV, which passes the limit of 5% that was set beforehand. Their deeper levels aren't checked.", "On 16 measured polarisabilities (of hydrides, halides, three metallocenes and OsO4), ωB97M-V is off by a mean of 0.31 Å³ (3.6%), which passes the limit of 6% that was set beforehand, as do its trends. It had no case like this one, so this counts as unchecked."], "doubts": ["Some of these results are doubtful; see the notes after them."], "vertical_ionisation_energy_eV": {"ωB97M-V": 6.39, "PBE0-D3(BJ)": 6.08, "r²SCAN-D4": 5.9, "B2GP-PLYP-D3(BJ)": 6.18}, "Hartree–Fock_orbitals_[binding_eV,kinetic_eV,electrons]": [[8.3, 43.7, 2, "moved to the ionisation energy"], [9.8, 40.3, 2], [10.5, 39.5, 2], [12.0, 53.0, 2], [13.4, 53.6, 2], [13.7, 42.6, 2], [14.1, 34.5, 2], [14.1, 60.7, 2], [14.6, 36.4, 2], [14.7, 45.9, 2], [15.0, 27.6, 4], [16.8, 34.6, 4], [17.2, 26.2, 4], [17.3, 32.4, 2], [18.0, 30.3, 2], [22.9, 40.6, 4], [26.2, 37.0, 4], [32.3, 68.8, 2], [32.4, 48.1, 2], [32.9, 61.5, 2], [51.7, 50.4, 4], [52.9, 49.4, 2], [83.4, 33.0, 2], [306.5, 436.0, 8], [423.5, 601.9, 4], [559.0, 794.6, 2]], "BEB_cross_section_Å²": {"8 eV": 0.497, "10 eV": 1.11, "12 eV": 1.99, "15 eV": 3.63, "20 eV": 7.85, "30 eV": 14.4, "50 eV": 20.1, "70 eV": 21.5, "100 eV": 21.1, "200 eV": 17.1, "500 eV": 10.2, "1000 eV": 6.2}, "its_peak": {"eV": 78, "Å²": 21.5}, "BEB_rate_coefficient_for_Maxwellian_electrons_m³_per_s": {"kT = 2 eV": {"value": 1.4e-15, "with_the_methods'_highest_and_lowest_ionisation_energies": [1.4e-15, 1.9e-15]}, "kT = 3 eV": {"value": 6.9e-15, "with_the_methods'_highest_and_lowest_ionisation_energies": [6.9e-15, 8.3e-15]}, "kT = 5 eV": {"value": 3.3e-14, "with_the_methods'_highest_and_lowest_ionisation_energies": [3.3e-14, 3.7e-14]}, "kT = 10 eV": {"value": 1.5e-13, "with_the_methods'_highest_and_lowest_ionisation_energies": [1.5e-13, 1.6e-13]}}, "on_G₀W₀'s_levels": {"G₀W₀_levels_[binding_eV,kinetic_eV,electrons,make-up]": [[6.4, 40.2, 2, "67% Mo 4d, 22% Mo 5s"], [8.8, 42.1, 2, "68% N 2p"], [9.7, 41.3, 2, "51% N 2p, 26% Mo 4d"], [10.6, 55.8, 2, "47% O 2p, 28% N 2p"], [12.0, 55.5, 2, "71% O 2p, 26% Mo 4d"], [12.2, 66.5, 2, "64% O 2p, 20% Mo 4d"], [12.4, 42.8, 2, "34% N 2p, 27% C 2p"], [13.2, 35.5, 2, "51% C 2p, 33% H 1s"], [13.2, 46.3, 2, "30% O 2p, 21% C 2p"], [13.7, 33.8, 2, "51% C 2p, 33% H 1s"], [14.2, 28.2, 4, "59% C 2p, 38% H 1s"], [15.6, 35.5, 4, "45% C 2p, 28% N 2p"], [15.8, 26.7, 4, "51% C 2p, 24% H 1s"], [15.9, 33.0, 2, "44% C 2p, 24% N 2p"], [16.5, 30.2, 2, "44% C 2p, 24% N 2p"], [20.4, 41.8, 4, "30% H 1s, 24% C 2s"], [23.2, 38.2, 4, "48% C 2s, 31% H 1s"], [26.7, 82.6, 2, "76% O 2s"], [27.7, 49.5, 4, "42% N 2s, 25% C 2s"], [45.5, 50.2, 4, "98% Mo 4p", "DFT's"], [46.8, 49.4, 2, "92% Mo 4p", "DFT's"], [73.0, 33.1, 2, "96% Mo 4s", "DFT's"], [280.5, 435.5, 8, "99% C 1s", "DFT's"], [392.5, 601.4, 4, "100% N 1s", "DFT's"], [522.8, 793.8, 2, "100% O 1s", "DFT's"]], "BEB_cross_section_Å²": {"8 eV": 0.534, "10 eV": 1.37, "12 eV": 2.54, "15 eV": 4.98, "20 eV": 10.1, "30 eV": 17.5, "50 eV": 23.5, "70 eV": 24.8, "100 eV": 24.1, "200 eV": 19.3, "500 eV": 11.4, "1000 eV": 6.9}, "its_peak": {"eV": 74, "Å²": 24.8}, "BEB_rate_coefficient_for_Maxwellian_electrons_m³_per_s": {"kT = 2 eV": 1.7e-15, "kT = 3 eV": 8.8e-15, "kT = 5 eV": 4.2e-14, "kT = 10 eV": 1.9e-13}, "agreement": "Its first level, at 6.38 eV, is within 1% of ωB97M-V's vertical ionisation energy without its spin–orbit shift. Its peak is 15% above that on Hartree–Fock's levels, and its rate at kT = 3 eV is 27% above theirs."}, "in_ωB97M-V": {"dipole_moment_D": 3.54, "mean_polarisability_Å³": 18.5}, "atoms_in_ωB97X-D3(BJ)_Å": "Mo 0.000 0.000 0.000; O 1.306 0.486 0.902; C 1.018 1.413 -2.366; N -0.057 0.588 -1.826; C -1.087 0.310 -2.809; H 1.782 1.607 -1.601; H 0.623 2.383 -2.718; H 1.503 0.906 -3.220; H -0.666 -0.229 -3.678; H -1.547 1.247 -3.171; H -1.884 -0.314 -2.379; C -1.118 -1.471 2.284; N -1.302 -1.096 0.886; C -2.524 -1.639 0.325; H -1.959 -1.100 2.898; H -1.072 -2.570 2.387; H -0.186 -1.047 2.681; H -2.640 -1.342 -0.727; H -2.519 -2.744 0.367; H -3.408 -1.275 0.880", "notes_on_the_results": {"doubts": ["In the reference determinant of B2GP-PLYP-D3(BJ), MoO(NMe2)2⁺ at the neutral's structure is a mixture of spins (⟨S²⟩ is 0.96, against 0.75 for a pure doublet), which makes B2GP-PLYP-D3(BJ) less sure."]}, "run_times": ["ωB97X-D3(BJ) relaxations of a neutral species, with its vibrations, and its single points in four functionals and with spin–orbit coupling, and its ions at that structure, its Hartree–Fock orbitals and its dipole in small fields, in PySCF (20 atoms): 1,868 s on 8 vCPUs (AMD EPYC).", "ωB97X-D3(BJ) single points of a neutral and its cation, with the neutral's Hartree–Fock orbitals and G0W0 levels, in PySCF (20 atoms): 180 s on 8 vCPUs (AMD EPYC)."]}